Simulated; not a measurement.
{"formula": "Ag6Au2Ga", "space_group": "C2/m", "property": "optical response and colour of a metal", "method": {"name": "r²SCAN", "program": "dft", "known_error": "In our tests on 21 metals, its reflectance near 633 nm missed the measured one by 4 percentage points in the median, but by 19 to 28 in copper, TiN and AuAl₂, and in an earlier test by 38 in VN."}, "notes": ["The spectrum is that of independent particles, without local fields or spin–orbit coupling. The free electrons' damping isn't calculated, but taken as 0.1 eV. The transitions between bands are smeared by 0.1 eV, and their lifetimes, which would smooth peaks and dips, are left out.", "A reflectance is a flat surface's at normal incidence, and the colour is that of its mirror reflection in daylight. They and ε are means over polarisations. The film is free-standing and has that mean ε, and the sunlight is AM1.5G. The sphere is far smaller than the wavelength, and a value for a range is a mean over photon energy.", "r²SCAN puts the filled d bands of Ag and Au too high, so any transitions from them begin too low, in a true metal by some tenths of an eV.", "The lowest plasmon is taken as the first energy at which ε₁ rises through zero with an ε₂ under 2, or under 5 if that zero is sharp."], "values": {"unscreened_plasma_energy_of_free_electrons_eV": 7.18, "least_unscreened_plasma_energy_over_polarisations_eV": 6.79, "polarisation_of_plasmon_and_onset": "in the direction in which the crystal conducts best", "lowest_plasmon_eV": null, "interband_onset_eV": null, "reflectance_percent": {"450 nm": 69, "550 nm": 75, "633 nm": 80, "650 nm": 81}, "permittivity_at_633_nm": {"ε1": -15, "ε2": 8.1}, "interband_ε2": {"0.5 eV": 104, "0.75 eV": 34, "1 eV": 18, "1.25 eV": 19, "1.5 eV": 13, "2 eV": 7.4, "3 eV": 4.6, "5 eV": 3.9}, "plasmonic_quality_−ε1/ε2_at_633_nm": 1.9, "colour_CIELAB": {"L*": 89, "a*": 1, "b*": 5, "C*": 5}, "sunlight_absorbed_by_an_opaque_piece_percent": 20, "daylight_through_a_10_nm_film_percent": 38, "width_of_hyperbolic_range_eV": 0.0, "absorption_of_a_small_sphere_in_water_um2_per_um3": {"400 to 700 nm": 27, "700 to 1350 nm": 2.2}, "mean_interband_ε2_from_800_to_2500_nm": 31}, "structure": {"cell": {"a": 7.403, "b": 14.309, "c": 2.991, "beta": 99.93}, "sites": [["Ag", "4i", 0.3317, 0, 0.1761], ["Ag", "8j", 0.1615, 0.3303, 0.3175], ["Au", "4g", 0, 0.1528, 0], ["Ga", "2c", 0, 0, 0.5]], "relaxed_in": "r²SCAN", "starting_structure": "a calculated one from the Alexandria database"}, "ground_state": {"method": "r²SCAN", "program": "dft", "energy_above_hull_meV_per_atom": 61, "magnetic_order": "none"}, "notes_on_the_results": {"notes": ["The free electrons' plasma energy is 7.18 eV (7.6 at 3° from c, 7.2 along b and 6.8 nearly perpendicular to the bc plane). The plasmon is given for light polarised in the direction in which the crystal conducts best. That polarisation's ε₁ first rises through zero at 6.01 eV, but with an ε₂ of 3.3 that is too damped to count as a plasmon. With such a loss a zero counts only if its width is under a fifth of its energy, and this one's width is more than that energy. That polarisation has no plasmon up to 22 eV.", "For light polarised in the direction in which the crystal conducts best, the ε₂ of the transitions between bands is already over 1 at 0.3 eV, the lowest energy that is looked at, so no onset is given.", "At 633 nm, by axis, ε is −19 + 4.1i along c, −18 + 10i along b and −9.7 + 10i perpendicular to the bc plane. Depending on the polarisation, the reflectance runs from 67 to 91%, a contrast of 24 points.", "The absorption of a small sphere of it in water has no strong, clear peak between 0.5 and 5 eV, but rises to 95 μm² per μm³ by 5 eV. The sphere's plasmon needs ε₁ near −3.5 and a small ε₂.", "From 5.86 eV to 7.34 eV, ε₁ is negative for one polarisation and positive for another. But to count as hyperbolic it has to be larger in size than ε₂ in both, and no such range is 0.05 eV wide. Within that stretch it comes nearest at 6.11 eV, where ε is −0.15 + 3.2i at 29° from a and 0.17 + 3.4i at 39° from c."]}, "run_times": {"this_property": ["r²SCAN single point with independent-particle optics (9 atoms, 432 k-points, 108-point k-mesh for the optics, 132 bands, k·p interpolation between the k-points): 3.4 min on 4 vCPUs (AMD EPYC)."]}}